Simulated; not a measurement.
{"material": "amorphous Sc₀.₅Ta₀.₅O₁.₇₁N₀.₁₉ on 4H-SiC", "family": "amorphous insulators on GaN and silicon carbide", "design": {"channel": "4H-SiC", "host": "Sc", "guest": "Ta", "share": 0.5, "nitrogen": 0.1}, "what": "one periodic stack of amorphous Sc₀.₅Ta₀.₅O₁.₇₁N₀.₁₉ and 4H-SiC(0001), with two interfaces", "formula": "Sc17Ta17C120H24N8O68Si120", "method": "Quenched from the melt with the learned potential PET-MAD, and partly relaxed in r²SCAN with the channel's inner planes held. The barriers use this stack's line-up, HSE06 edges for the channel, and dielectric-dependent PBE0 edges for the vibrating glass. The channel is two mirrored halves, whose backs are capped with hydrogen and face each other across a gap.", "check_against_measurements": {"summary": "Barriers for holes were compared with 18 photoemission values from three groups, mostly of simple oxides on GaN. A change of insulator within one group's values was 0.63 eV off, against 1.03 eV for predicting no change, but among the metal oxides alone it was hardly better than predicting no change. Barriers for electrons failed the same check (1.6 eV off, no better than no change), and oxynitrides, the interface's own dipole and the other properties are unchecked.", "properties": {"barrier for holes": {"bar": "missed, with an error in a change of 0.63 eV, where 0.5 was allowed and predicting no change gives 1.03", "least_change_taken_as_resolved": "0.65 eV"}}, "failed": {"barrier for electrons": "an error in a change of 1.63 eV, against a bar of 0.50 and 1.60 for predicting no change"}}, "known_limit": "Against 12 measured cases on GaN and SiC, ten of this method's conduction edges were within about 0.8 eV, as often high as low. MgO's was about 3 eV too low, and that of an oxide of Al and Ti 1.5 eV too high. So a change in the barrier for electrons between insulators was no better than predicting none.", "caveats": ["By our own rule, a cell is partly crystallised if its cations' strongest Bragg peak is over half a perfect crystal's. Glassy ones have 0.15 to 0.4 of it, and some lie between.", "The hybrid's gaps of these glasses can miss those of real films by about 2 eV either way. Silica's is 9.9 eV against a measured 8.9 (Afanas'ev and Stesmans, 2000), and MgO's barriers on GaN are 2.3 eV for holes and 0.1 for electrons, against a measured 1.2 and 2.8 (Supardan and colleagues, 2019)."], "quench_ps": 13.8, "partly_crystallised": false, "strongest_bragg_peak_of_the_cations": 0.239, "barriers_ev": {"electrons": 0.384, "holes": 1.499}, "r2scan_gap_at_one_k_point_ev": 2.677, "largest_force_left_ev_angstrom": 0.091, "structure_from_learned_potential": {"lattice_angstrom": [[9.228, 5.328, 0.0], [-9.228, 5.328, 0.0], [0.0, 0.0, 44.016]], "sites_fractional": [["Si", 0.0003, 0.5041, 0.6207], ["Si", 0.1677, 0.8374, 0.6237], ["Si", 0.9947, 0.0014, 0.6231], ["Si", 0.1642, 0.3398, 0.6241], ["Si", 0.3296, 0.6643, 0.6209], ["Si", 0.3314, 0.1697, 0.6247], ["Si", 0.5004, 0.5, 0.6231], ["Si", 0.6668, 0.8384, 0.6206], ["Si", 0.4957, 0.9994, 0.6233], ["Si", 0.6663, 0.3352, 0.6235], ["Si", 0.8351, 0.6716, 0.6224], ["Si", 0.8293, 0.1687, 0.6245], ["C", 0.1663, 0.6701, 0.6077], ["C", 0.3324, 0.0036, 0.6089], ["C", 0.1637, 0.1699, 0.6107], ["C", 0.3334, 0.4994, 0.6083], ["C", 0.4971, 0.834, 0.6083], ["C", 0.4996, 0.3338, 0.6089], ["C", 0.6667, 0.669, 0.6087], ["C", 0.8325, 0.005, 0.6079], ["C", 0.6632, 0.1673, 0.6093], ["C", 0.8317, 0.5025, 0.6086], ["C", 0.0005, 0.837, 0.6087], ["C", 0.9968, 0.3344, 0.6087], ["Si", 0.1666, 0.6676, 0.5651], ["Si", 0.3334, 0.0011, 0.5659], ["Si", 0.1662, 0.1673, 0.5664], ["Si", 0.3333, 0.4993, 0.5654], ["Si", 0.4993, 0.8337, 0.5652], ["Si", 0.4998, 0.3328, 0.5658], ["Si", 0.6666, 0.6667, 0.5654], ["Si", 0.8336, 0.0014, 0.5653], ["Si", 0.6658, 0.1668, 0.5659], ["Si", 0.8326, 0.5003, 0.5653], ["Si", 0.0003, 0.8341, 0.5656], ["Si", 0.9993, 0.3329, 0.5656], ["C", 0.1667, 0.5, 0.5512], ["C", 0.3333, 0.8333, 0.5512], ["C", 0.1667, 1.0, 0.5512], ["C", 0.3333, 0.3333, 0.5512], ["C", 0.5, 0.6667, 0.5512], ["C", 0.5, 0.1667, 0.5512], ["C", 0.6667, 0.5, 0.5512], ["C", 0.8333, 0.8333, 0.5512], ["C", 0.6667, 1.0, 0.5512], ["C", 0.8333, 0.3333, 0.5512], ["C", 0.0, 0.6667, 0.5512], ["C", 0.0, 0.1667, 0.5512], ["Si", 0.1667, 0.5, 0.5082], ["Si", 0.3333, 0.8333, 0.5082], ["Si", 0.1667, 1.0, 0.5082], ["Si", 0.3333, 0.3333, 0.5082], ["Si", 0.5, 0.6667, 0.5082], ["Si", 0.5, 0.1667, 0.5082], ["Si", 0.6667, 0.5, 0.5082], ["Si", 0.8333, 0.8333, 0.5082], ["Si", 0.6667, 1.0, 0.5082], ["Si", 0.8333, 0.3333, 0.5082], ["Si", 0.0, 0.6667, 0.5082], ["Si", 0.0, 0.1667, 0.5082], ["C", 0.1667, 0.6667, 0.4939], ["C", 0.3333, 0.0, 0.4939], ["C", 0.1667, 0.1667, 0.4939], ["C", 0.3333, 0.5, 0.4939], ["C", 0.5, 0.8333, 0.4939], ["C", 0.5, 0.3333, 0.4939], ["C", 0.6667, 0.6667, 0.4939], ["C", 0.8333, 0.0, 0.4939], ["C", 0.6667, 0.1667, 0.4939], ["C", 0.8333, 0.5, 0.4939], ["C", 0.0, 0.8333, 0.4939], ["C", 0.0, 0.3333, 0.4939], ["Si", 0.1667, 0.6667, 0.451], ["Si", 0.3333, 0.0, 0.451], ["Si", 0.1667, 0.1667, 0.451], ["Si", 0.3333, 0.5, 0.451], ["Si", 0.5, 0.8333, 0.451], ["Si", 0.5, 0.3333, 0.451], ["Si", 0.6667, 0.6667, 0.451], ["Si", 0.8333, 0.0, 0.451], ["Si", 0.6667, 0.1667, 0.451], ["Si", 0.8333, 0.5, 0.451], ["Si", 0.0, 0.8333, 0.451], ["Si", 0.0, 0.3333, 0.451], ["C", 1.0, 0.5, 0.4368], ["C", 0.1667, 0.8333, 0.4368], ["C", 0.0, 0.0, 0.4368], ["C", 0.1667, 0.3333, 0.4368], ["C", 0.3333, 0.6667, 0.4368], ["C", 0.3333, 0.1667, 0.4368], ["C", 0.5, 0.5, 0.4368], ["C", 0.6667, 0.8333, 0.4368], ["C", 0.5, 1.0, 0.4368], ["C", 0.6667, 0.3333, 0.4368], ["C", 0.8333, 0.6667, 0.4368], ["C", 0.8333, 0.1667, 0.4368], ["Si", 1.0, 0.5, 0.3938], ["Si", 0.1667, 0.8333, 0.3938], ["Si", 0.0, 0.0, 0.3938], ["Si", 0.1667, 0.3333, 0.3938], ["Si", 0.3333, 0.6667, 0.3938], ["Si", 0.3333, 0.1667, 0.3938], ["Si", 0.5, 0.5, 0.3938], ["Si", 0.6667, 0.8333, 0.3938], ["Si", 0.5, 1.0, 0.3938], ["Si", 0.6667, 0.3333, 0.3938], ["Si", 0.8333, 0.6667, 0.3938], ["Si", 0.8333, 0.1667, 0.3938], ["C", 0.1667, 0.6667, 0.3795], ["C", 0.3333, 0.0, 0.3795], ["C", 0.1667, 0.1667, 0.3795], ["C", 0.3333, 0.5, 0.3795], ["C", 0.5, 0.8333, 0.3795], ["C", 0.5, 0.3333, 0.3795], ["C", 0.6667, 0.6667, 0.3795], ["C", 0.8333, 0.0, 0.3795], ["C", 0.6667, 0.1667, 0.3795], ["C", 0.8333, 0.5, 0.3795], ["C", 0.0, 0.8333, 0.3795], ["C", 0.0, 0.3333, 0.3795], ["H", 0.1667, 0.6667, 0.3551], ["H", 0.3333, 0.0, 0.3551], ["H", 0.1667, 0.1667, 0.3551], ["H", 0.3333, 0.5, 0.3551], ["H", 0.5, 0.8333, 0.3551], ["H", 0.5, 0.3333, 0.3551], ["H", 0.6667, 0.6667, 0.3551], ["H", 0.8333, 0.0, 0.3551], ["H", 0.6667, 0.1667, 0.3551], ["H", 0.8333, 0.5, 0.3551], ["H", 0.0, 0.8333, 0.3551], ["H", 0.0, 0.3333, 0.3551], ["Si", 0.0046, 0.5026, 0.9997], ["Si", 0.1662, 0.8333, 0.0011], ["Si", 0.9983, 0.0009, 0.9998], ["Si", 0.1672, 0.3352, 0.0006], ["Si", 0.3343, 0.6703, 0.0006], ["Si", 0.3333, 0.1677, 0.0009], ["Si", 0.5002, 0.5033, 0.9997], ["Si", 0.6691, 0.8423, 0.9991], ["Si", 0.4983, 0.0067, 0.9993], ["Si", 0.6676, 0.3405, 0.9986], ["Si", 0.8335, 0.6712, 0.998], ["Si", 0.8382, 0.1744, 0.9998], ["C", 0.1672, 0.6678, 0.0152], ["C", 0.3325, 0.0011, 0.0148], ["C", 0.1661, 0.1674, 0.0139], ["C", 0.3342, 0.5026, 0.014], ["C", 0.5018, 0.8397, 0.0133], ["C", 0.5005, 0.3362, 0.0142], ["C", 0.6675, 0.6726, 0.0133], ["C", 0.8346, 0.0058, 0.0142], ["C", 0.6684, 0.1723, 0.0129], ["C", 0.8361, 0.5047, 0.0127], ["C", 0.9993, 0.8348, 0.0139], ["C", 0.0015, 0.3368, 0.0148], ["Si", 0.1664, 0.6665, 0.0575], ["Si", 0.3333, 1.0, 0.0574], ["Si", 0.1663, 0.1665, 0.0571], ["Si", 0.3336, 0.5004, 0.0571], ["Si", 0.5006, 0.8346, 0.0568], ["Si", 0.5004, 0.3339, 0.0571], ["Si", 0.667, 0.668, 0.0566], ["Si", 0.8334, 0.001, 0.0571], ["Si", 0.667, 0.1678, 0.0566], ["Si", 0.8338, 0.501, 0.0564], ["Si", 0.9994, 0.8331, 0.057], ["Si", 1.0, 0.3339, 0.0574], ["C", 0.1667, 0.5, 0.0714], ["C", 0.3333, 0.8333, 0.0714], ["C", 0.1667, 1.0, 0.0714], ["C", 0.3333, 0.3333, 0.0714], ["C", 0.5, 0.6667, 0.0714], ["C", 0.5, 0.1667, 0.0714], ["C", 0.6667, 0.5, 0.0714], ["C", 0.8333, 0.8333, 0.0714], ["C", 0.6667, 1.0, 0.0714], ["C", 0.8333, 0.3333, 0.0714], ["C", 0.0, 0.6667, 0.0714], ["C", 0.0, 0.1667, 0.0714], ["Si", 0.1667, 0.5, 0.1144], ["Si", 0.3333, 0.8333, 0.1144], ["Si", 0.1667, 1.0, 0.1144], ["Si", 0.3333, 0.3333, 0.1144], ["Si", 0.5, 0.6667, 0.1144], ["Si", 0.5, 0.1667, 0.1144], ["Si", 0.6667, 0.5, 0.1144], ["Si", 0.8333, 0.8333, 0.1144], ["Si", 0.6667, 1.0, 0.1144], ["Si", 0.8333, 0.3333, 0.1144], ["Si", 0.0, 0.6667, 0.1144], ["Si", 0.0, 0.1667, 0.1144], ["C", 0.1667, 0.6667, 0.1287], ["C", 0.3333, 0.0, 0.1287], ["C", 0.1667, 0.1667, 0.1287], ["C", 0.3333, 0.5, 0.1287], ["C", 0.5, 0.8333, 0.1287], ["C", 0.5, 0.3333, 0.1287], ["C", 0.6667, 0.6667, 0.1287], ["C", 0.8333, 0.0, 0.1287], ["C", 0.6667, 0.1667, 0.1287], ["C", 0.8333, 0.5, 0.1287], ["C", 0.0, 0.8333, 0.1287], ["C", 0.0, 0.3333, 0.1287], ["Si", 0.1667, 0.6667, 0.1716], ["Si", 0.3333, 0.0, 0.1716], ["Si", 0.1667, 0.1667, 0.1716], ["Si", 0.3333, 0.5, 0.1716], ["Si", 0.5, 0.8333, 0.1716], ["Si", 0.5, 0.3333, 0.1716], ["Si", 0.6667, 0.6667, 0.1716], ["Si", 0.8333, 0.0, 0.1716], ["Si", 0.6667, 0.1667, 0.1716], ["Si", 0.8333, 0.5, 0.1716], ["Si", 0.0, 0.8333, 0.1716], ["Si", 0.0, 0.3333, 0.1716], ["C", 1.0, 0.5, 0.1858], ["C", 0.1667, 0.8333, 0.1858], ["C", 0.0, 0.0, 0.1858], ["C", 0.1667, 0.3333, 0.1858], ["C", 0.3333, 0.6667, 0.1858], ["C", 0.3333, 0.1667, 0.1858], ["C", 0.5, 0.5, 0.1858], ["C", 0.6667, 0.8333, 0.1858], ["C", 0.5, 1.0, 0.1858], ["C", 0.6667, 0.3333, 0.1858], ["C", 0.8333, 0.6667, 0.1858], ["C", 0.8333, 0.1667, 0.1858], ["Si", 1.0, 0.5, 0.2288], ["Si", 0.1667, 0.8333, 0.2288], ["Si", 0.0, 0.0, 0.2288], ["Si", 0.1667, 0.3333, 0.2288], ["Si", 0.3333, 0.6667, 0.2288], ["Si", 0.3333, 0.1667, 0.2288], ["Si", 0.5, 0.5, 0.2288], ["Si", 0.6667, 0.8333, 0.2288], ["Si", 0.5, 1.0, 0.2288], ["Si", 0.6667, 0.3333, 0.2288], ["Si", 0.8333, 0.6667, 0.2288], ["Si", 0.8333, 0.1667, 0.2288], ["C", 0.1667, 0.6667, 0.2431], ["C", 0.3333, 0.0, 0.2431], ["C", 0.1667, 0.1667, 0.2431], ["C", 0.3333, 0.5, 0.2431], ["C", 0.5, 0.8333, 0.2431], ["C", 0.5, 0.3333, 0.2431], ["C", 0.6667, 0.6667, 0.2431], ["C", 0.8333, 0.0, 0.2431], ["C", 0.6667, 0.1667, 0.2431], ["C", 0.8333, 0.5, 0.2431], ["C", 0.0, 0.8333, 0.2431], ["C", 0.0, 0.3333, 0.2431], ["H", 0.1667, 0.6667, 0.2675], ["H", 0.3333, 0.0, 0.2675], ["H", 0.1667, 0.1667, 0.2675], ["H", 0.3333, 0.5, 0.2675], ["H", 0.5, 0.8333, 0.2675], ["H", 0.5, 0.3333, 0.2675], ["H", 0.6667, 0.6667, 0.2675], ["H", 0.8333, 0.0, 0.2675], ["H", 0.6667, 0.1667, 0.2675], ["H", 0.8333, 0.5, 0.2675], ["H", 0.0, 0.8333, 0.2675], ["H", 0.0, 0.3333, 0.2675], ["O", 0.1058, 0.5659, 0.7677], ["N", 0.8867, 0.3377, 0.903], ["Sc", 0.7848, 0.9434, 0.8077], ["Sc", 0.3139, 0.9921, 0.6899], ["O", 0.2667, 0.5436, 0.8225], ["Sc", 0.0548, 0.5546, 0.8116], ["O", 0.1525, 0.328, 0.9638], ["O", 0.6835, 0.8701, 0.9613], ["O", 0.7613, 0.5192, 0.8991], ["O", 0.9425, 0.89, 0.7853], ["O", 0.7385, 0.1066, 0.793], ["Ta", 0.339, 0.9796, 0.8061], ["O", 0.428, 0.4091, 0.7223], ["O", 0.8144, 0.1673, 0.6612], ["O", 0.9648, 0.4852, 0.7113], ["O", 0.8491, 0.1883, 0.9615], ["O", 0.9641, 0.9821, 0.6603], ["N", 0.1996, 0.8934, 0.7309], ["O", 0.5164, 0.1813, 0.8106], ["Ta", 0.2506, 0.5563, 0.8675], ["O", 0.9179, 0.3548, 0.8426], ["O", 0.5575, 0.0941, 0.9071], ["O", 0.4079, 0.5928, 0.7631], ["O", 0.8461, 0.389, 0.7896], ["O", 0.3202, 0.8259, 0.91], ["Sc", 0.4768, 0.3326, 0.835], ["O", 0.017, 0.1769, 0.9091], ["Sc", 0.2559, 0.3563, 0.7538], ["Sc", 0.9603, 0.3598, 0.7537], ["Ta", 0.1867, 0.6864, 0.9372], ["O", 0.9758, 0.9802, 0.9631], ["O", 0.4431, 0.7163, 0.8758], ["N", 0.8428, 0.6793, 0.663], ["Sc", 0.6643, 0.1455, 0.6915], ["O", 0.7111, 0.5149, 0.7161], ["O", 0.1453, 0.787, 0.8022], ["O", 0.3652, 0.3743, 0.799], ["Ta", 0.8236, 0.8285, 0.6852], ["Ta", 0.6256, 0.0061, 0.7567], ["O", 0.23, 0.0539, 0.7874], ["O", 0.288, 0.6704, 0.7111], ["O", 0.7629, 0.1855, 0.734], ["Ta", 0.4197, 0.1331, 0.9279], ["O", 0.6408, 0.6069, 0.7858], ["Sc", 0.1161, 0.093, 0.8777], ["Sc", 0.6721, 0.0364, 0.9362], ["O", 0.1738, 0.1543, 0.7351], ["N", 0.8187, 0.6736, 0.9584], ["Sc", 0.5913, 0.5993, 0.7416], ["O", 0.0779, 0.2954, 0.7812], ["Sc", 0.8817, 0.1759, 0.8715], ["Ta", 0.648, 0.5024, 0.9341], ["Ta", 0.0284, 0.3307, 0.932], ["O", 0.3201, 0.6514, 0.6582], ["Ta", 0.8365, 0.8388, 0.9347], ["Ta", 0.4837, 0.3313, 0.6886], ["Sc", 0.5202, 0.9417, 0.8744], ["O", 0.5191, 0.5362, 0.8456], ["Ta", 0.9676, 0.7996, 0.8212], ["N", 0.3382, 0.1788, 0.664], ["Sc", 0.4883, 0.7845, 0.6865], ["O", 0.4903, 0.3208, 0.9146], ["O", 0.4998, 0.0249, 0.9618], ["O", 0.0322, 0.6564, 0.9091], ["O", 0.1271, 0.3827, 0.7216], ["O", 0.2582, 0.0421, 0.9031], ["O", 0.3338, 0.1558, 0.9641], ["N", 0.431, 0.9233, 0.7766], ["O", 0.1862, 0.5125, 0.9146], ["O", 0.0244, 0.5006, 0.9621], ["O", 0.3576, 0.9294, 0.848], ["Sc", 0.6361, 0.7225, 0.8688], ["O", 0.6644, 0.358, 0.9614], ["O", 0.1656, 0.8173, 0.9641], ["O", 0.6921, 0.8816, 0.7632], ["O", 0.9745, 0.1037, 0.8408], ["O", 0.6706, 0.845, 0.658], ["O", 0.5782, 0.7927, 0.8224], ["O", 0.6577, 0.6778, 0.9137], ["O", 0.1586, 0.3689, 0.6608], ["O", 0.2826, 0.2095, 0.8492], ["O", 0.6361, 0.7384, 0.7072], ["O", 0.5004, 0.1804, 0.7089], ["O", 0.7136, 0.9574, 0.898], ["Sc", 0.165, 0.2892, 0.8225], ["Ta", 0.8306, 0.5134, 0.6861], ["N", 0.6783, 0.3476, 0.6645], ["O", 0.0998, 0.9213, 0.85], ["O", 0.0032, 0.5157, 0.6583], ["O", 0.6892, 0.0939, 0.8487], ["O", 0.9265, 0.8763, 0.721], ["Ta", 0.7265, 0.2569, 0.8203], ["Sc", 0.255, 0.7501, 0.751], ["Sc", 0.1729, 0.8296, 0.8807], ["O", 0.1586, 0.3531, 0.8666], ["O", 0.5074, 0.502, 0.9628], ["O", 0.1775, 0.8464, 0.6603], ["O", 0.8128, 0.81, 0.84], ["N", 0.1141, 0.6153, 0.861], ["Ta", 0.8932, 0.4837, 0.8771], ["O", 0.5054, 0.4881, 0.6601], ["O", 0.6864, 0.3639, 0.8506], ["O", 0.5409, 0.9456, 0.7158], ["Ta", 0.1006, 0.9741, 0.7503], ["Ta", 0.1451, 0.5024, 0.689], ["Ta", 0.4799, 0.6015, 0.8042], ["O", 0.4909, 0.9859, 0.6614], ["O", 0.3273, 0.6763, 0.9638], ["O", 0.9603, 0.8912, 0.9024], ["O", 0.9032, 0.6087, 0.832]]}, "structure_after_r2scan": {"lattice_angstrom": [[9.228, 5.328, 0.0], [-9.228, 5.328, 0.0], [0.0, 0.0, 44.016]], "sites_fractional": [["Si", 0.0021, 0.5019, 0.6207], ["Si", 0.1682, 0.835, 0.6235], ["Si", 0.9947, 0.9979, 0.623], ["Si", 0.1644, 0.3357, 0.6233], ["Si", 0.3292, 0.661, 0.6212], ["Si", 0.3318, 0.1662, 0.6246], ["Si", 0.5001, 0.4966, 0.6231], ["Si", 0.6672, 0.8352, 0.6209], ["Si", 0.4961, 0.9966, 0.6235], ["Si", 0.667, 0.3327, 0.6233], ["Si", 0.8359, 0.6686, 0.6224], ["Si", 0.8297, 0.1658, 0.6243], ["C", 0.1668, 0.6681, 0.6076], ["C", 0.3331, 0.0011, 0.6088], ["C", 0.164, 0.1666, 0.6105], ["C", 0.3337, 0.497, 0.6081], ["C", 0.4974, 0.8312, 0.6086], ["C", 0.5, 0.3314, 0.6087], ["C", 0.6668, 0.6662, 0.6088], ["C", 0.8325, 0.0021, 0.608], ["C", 0.6637, 0.1648, 0.6093], ["C", 0.8331, 0.5001, 0.6086], ["C", 0.0009, 0.8345, 0.6086], ["C", 0.9973, 0.3321, 0.6086], ["Si", 0.1668, 0.6673, 0.5651], ["Si", 0.3336, 0.0006, 0.5659], ["Si", 0.1661, 0.1666, 0.5663], ["Si", 0.3334, 0.499, 0.5654], ["Si", 0.4993, 0.8331, 0.5654], ["Si", 0.4999, 0.3323, 0.5658], ["Si", 0.6667, 0.6662, 0.5656], ["Si", 0.8335, 0.001, 0.5654], ["Si", 0.6657, 0.1663, 0.566], ["Si", 0.8329, 0.4999, 0.5653], ["Si", 0.0003, 0.8336, 0.5656], ["Si", 0.9992, 0.3325, 0.5656], ["C", 0.1667, 0.5, 0.5512], ["C", 0.3333, 0.8333, 0.5512], ["C", 0.1667, 1.0, 0.5512], ["C", 0.3333, 0.3333, 0.5512], ["C", 0.5, 0.6667, 0.5512], ["C", 0.5, 0.1667, 0.5512], ["C", 0.6667, 0.5, 0.5512], ["C", 0.8333, 0.8333, 0.5512], ["C", 0.6667, 1.0, 0.5512], ["C", 0.8333, 0.3333, 0.5512], ["C", 0.0, 0.6667, 0.5512], ["C", 0.0, 0.1667, 0.5512], ["Si", 0.1667, 0.5, 0.5082], ["Si", 0.3333, 0.8333, 0.5082], ["Si", 0.1667, 1.0, 0.5082], ["Si", 0.3333, 0.3333, 0.5082], ["Si", 0.5, 0.6667, 0.5082], ["Si", 0.5, 0.1667, 0.5082], ["Si", 0.6667, 0.5, 0.5082], ["Si", 0.8333, 0.8333, 0.5082], ["Si", 0.6667, 1.0, 0.5082], ["Si", 0.8333, 0.3333, 0.5082], ["Si", 0.0, 0.6667, 0.5082], ["Si", 0.0, 0.1667, 0.5082], ["C", 0.1667, 0.6667, 0.4939], ["C", 0.3333, 0.0, 0.4939], ["C", 0.1667, 0.1667, 0.4939], ["C", 0.3333, 0.5, 0.4939], ["C", 0.5, 0.8333, 0.4939], ["C", 0.5, 0.3333, 0.4939], ["C", 0.6667, 0.6667, 0.4939], ["C", 0.8333, 0.0, 0.4939], ["C", 0.6667, 0.1667, 0.4939], ["C", 0.8333, 0.5, 0.4939], ["C", 0.0, 0.8333, 0.4939], ["C", 0.0, 0.3333, 0.4939], ["Si", 0.1667, 0.6667, 0.451], ["Si", 0.3333, 0.0, 0.451], ["Si", 0.1667, 0.1667, 0.451], ["Si", 0.3333, 0.5, 0.451], ["Si", 0.5, 0.8333, 0.451], ["Si", 0.5, 0.3333, 0.451], ["Si", 0.6667, 0.6667, 0.451], ["Si", 0.8333, 0.0, 0.451], ["Si", 0.6667, 0.1667, 0.451], ["Si", 0.8333, 0.5, 0.451], ["Si", 0.0, 0.8333, 0.451], ["Si", 0.0, 0.3333, 0.451], ["C", 1.0, 0.5, 0.4368], ["C", 0.1667, 0.8333, 0.4368], ["C", 0.0, 0.0, 0.4368], ["C", 0.1667, 0.3333, 0.4368], ["C", 0.3333, 0.6667, 0.4368], ["C", 0.3333, 0.1667, 0.4368], ["C", 0.5, 0.5, 0.4368], ["C", 0.6667, 0.8333, 0.4368], ["C", 0.5, 1.0, 0.4368], ["C", 0.6667, 0.3333, 0.4368], ["C", 0.8333, 0.6667, 0.4368], ["C", 0.8333, 0.1667, 0.4368], ["Si", 1.0, 0.5, 0.3938], ["Si", 0.1667, 0.8333, 0.3938], ["Si", 0.0, 0.0, 0.3938], ["Si", 0.1667, 0.3333, 0.3938], ["Si", 0.3333, 0.6667, 0.3938], ["Si", 0.3333, 0.1667, 0.3938], ["Si", 0.5, 0.5, 0.3938], ["Si", 0.6667, 0.8333, 0.3938], ["Si", 0.5, 1.0, 0.3938], ["Si", 0.6667, 0.3333, 0.3938], ["Si", 0.8333, 0.6667, 0.3938], ["Si", 0.8333, 0.1667, 0.3938], ["C", 0.1667, 0.6667, 0.3795], ["C", 0.3333, 0.0, 0.3795], ["C", 0.1667, 0.1667, 0.3795], ["C", 0.3333, 0.5, 0.3795], ["C", 0.5, 0.8333, 0.3795], ["C", 0.5, 0.3333, 0.3795], ["C", 0.6667, 0.6667, 0.3795], ["C", 0.8333, 0.0, 0.3795], ["C", 0.6667, 0.1667, 0.3795], ["C", 0.8333, 0.5, 0.3795], ["C", 0.0, 0.8333, 0.3795], ["C", 0.0, 0.3333, 0.3795], ["H", 0.1667, 0.6667, 0.3551], ["H", 0.3333, 0.0, 0.3551], ["H", 0.1667, 0.1667, 0.3551], ["H", 0.3333, 0.5, 0.3551], ["H", 0.5, 0.8333, 0.3551], ["H", 0.5, 0.3333, 0.3551], ["H", 0.6667, 0.6667, 0.3551], ["H", 0.8333, 0.0, 0.3551], ["H", 0.6667, 0.1667, 0.3551], ["H", 0.8333, 0.5, 0.3551], ["H", 0.0, 0.8333, 0.3551], ["H", 0.0, 0.3333, 0.3551], ["Si", 0.0041, 0.4991, 0.9998], ["Si", 0.1663, 0.8297, 0.0005], ["Si", 0.9965, 0.9965, 0.9994], ["Si", 0.1672, 0.3316, 0.0011], ["Si", 0.3342, 0.6664, 0.0008], ["Si", 0.3323, 0.1642, 0.0005], ["Si", 0.4998, 0.4991, 0.9993], ["Si", 0.6674, 0.8387, 0.9995], ["Si", 0.4977, 0.0036, 0.9999], ["Si", 0.6678, 0.3369, 0.999], ["Si", 0.8324, 0.6681, 0.9976], ["Si", 0.8385, 0.171, 0.0007], ["C", 0.167, 0.6651, 0.0151], ["C", 0.3314, 0.9981, 0.0146], ["C", 0.1651, 0.1634, 0.0138], ["C", 0.3345, 0.4994, 0.014], ["C", 0.5005, 0.8365, 0.0135], ["C", 0.4999, 0.3327, 0.0141], ["C", 0.6664, 0.6693, 0.0131], ["C", 0.8341, 0.0024, 0.0144], ["C", 0.6685, 0.1693, 0.0132], ["C", 0.8361, 0.5022, 0.0126], ["C", 0.9997, 0.8319, 0.0133], ["C", 0.0019, 0.3343, 0.0151], ["Si", 0.1663, 0.6661, 0.0574], ["Si", 0.3329, 0.9993, 0.0573], ["Si", 0.166, 0.1655, 0.057], ["Si", 0.3337, 0.4998, 0.0571], ["Si", 0.5002, 0.834, 0.0569], ["Si", 0.5001, 0.3332, 0.0569], ["Si", 0.6667, 0.6673, 0.0565], ["Si", 0.8335, 0.0004, 0.0571], ["Si", 0.667, 0.1673, 0.0568], ["Si", 0.834, 0.5008, 0.0564], ["Si", 0.9995, 0.8326, 0.0567], ["Si", 0.0001, 0.3336, 0.0576], ["C", 0.1667, 0.5, 0.0714], ["C", 0.3333, 0.8333, 0.0714], ["C", 0.1667, 1.0, 0.0714], ["C", 0.3333, 0.3333, 0.0714], ["C", 0.5, 0.6667, 0.0714], ["C", 0.5, 0.1667, 0.0714], ["C", 0.6667, 0.5, 0.0714], ["C", 0.8333, 0.8333, 0.0714], ["C", 0.6667, 1.0, 0.0714], ["C", 0.8333, 0.3333, 0.0714], ["C", 0.0, 0.6667, 0.0714], ["C", 0.0, 0.1667, 0.0714], ["Si", 0.1667, 0.5, 0.1144], ["Si", 0.3333, 0.8333, 0.1144], ["Si", 0.1667, 1.0, 0.1144], ["Si", 0.3333, 0.3333, 0.1144], ["Si", 0.5, 0.6667, 0.1144], ["Si", 0.5, 0.1667, 0.1144], ["Si", 0.6667, 0.5, 0.1144], ["Si", 0.8333, 0.8333, 0.1144], ["Si", 0.6667, 1.0, 0.1144], ["Si", 0.8333, 0.3333, 0.1144], ["Si", 0.0, 0.6667, 0.1144], ["Si", 0.0, 0.1667, 0.1144], ["C", 0.1667, 0.6667, 0.1287], ["C", 0.3333, 0.0, 0.1287], ["C", 0.1667, 0.1667, 0.1287], ["C", 0.3333, 0.5, 0.1287], ["C", 0.5, 0.8333, 0.1287], ["C", 0.5, 0.3333, 0.1287], ["C", 0.6667, 0.6667, 0.1287], ["C", 0.8333, 0.0, 0.1287], ["C", 0.6667, 0.1667, 0.1287], ["C", 0.8333, 0.5, 0.1287], ["C", 0.0, 0.8333, 0.1287], ["C", 0.0, 0.3333, 0.1287], ["Si", 0.1667, 0.6667, 0.1716], ["Si", 0.3333, 0.0, 0.1716], ["Si", 0.1667, 0.1667, 0.1716], ["Si", 0.3333, 0.5, 0.1716], ["Si", 0.5, 0.8333, 0.1716], ["Si", 0.5, 0.3333, 0.1716], ["Si", 0.6667, 0.6667, 0.1716], ["Si", 0.8333, 0.0, 0.1716], ["Si", 0.6667, 0.1667, 0.1716], ["Si", 0.8333, 0.5, 0.1716], ["Si", 0.0, 0.8333, 0.1716], ["Si", 0.0, 0.3333, 0.1716], ["C", 1.0, 0.5, 0.1858], ["C", 0.1667, 0.8333, 0.1858], ["C", 0.0, 0.0, 0.1858], ["C", 0.1667, 0.3333, 0.1858], ["C", 0.3333, 0.6667, 0.1858], ["C", 0.3333, 0.1667, 0.1858], ["C", 0.5, 0.5, 0.1858], ["C", 0.6667, 0.8333, 0.1858], ["C", 0.5, 1.0, 0.1858], ["C", 0.6667, 0.3333, 0.1858], ["C", 0.8333, 0.6667, 0.1858], ["C", 0.8333, 0.1667, 0.1858], ["Si", 1.0, 0.5, 0.2288], ["Si", 0.1667, 0.8333, 0.2288], ["Si", 0.0, 0.0, 0.2288], ["Si", 0.1667, 0.3333, 0.2288], ["Si", 0.3333, 0.6667, 0.2288], ["Si", 0.3333, 0.1667, 0.2288], ["Si", 0.5, 0.5, 0.2288], ["Si", 0.6667, 0.8333, 0.2288], ["Si", 0.5, 1.0, 0.2288], ["Si", 0.6667, 0.3333, 0.2288], ["Si", 0.8333, 0.6667, 0.2288], ["Si", 0.8333, 0.1667, 0.2288], ["C", 0.1667, 0.6667, 0.2431], ["C", 0.3333, 0.0, 0.2431], ["C", 0.1667, 0.1667, 0.2431], ["C", 0.3333, 0.5, 0.2431], ["C", 0.5, 0.8333, 0.2431], ["C", 0.5, 0.3333, 0.2431], ["C", 0.6667, 0.6667, 0.2431], ["C", 0.8333, 0.0, 0.2431], ["C", 0.6667, 0.1667, 0.2431], ["C", 0.8333, 0.5, 0.2431], ["C", 0.0, 0.8333, 0.2431], ["C", 0.0, 0.3333, 0.2431], ["H", 0.1667, 0.6667, 0.2675], ["H", 0.3333, 0.0, 0.2675], ["H", 0.1667, 0.1667, 0.2675], ["H", 0.3333, 0.5, 0.2675], ["H", 0.5, 0.8333, 0.2675], ["H", 0.5, 0.3333, 0.2675], ["H", 0.6667, 0.6667, 0.2675], ["H", 0.8333, 0.0, 0.2675], ["H", 0.6667, 0.1667, 0.2675], ["H", 0.8333, 0.5, 0.2675], ["H", 0.0, 0.8333, 0.2675], ["H", 0.0, 0.3333, 0.2675], ["O", 0.1037, 0.5357, 0.7679], ["N", 0.8815, 0.3154, 0.9035], ["Sc", 0.7852, 0.9109, 0.8077], ["Sc", 0.3138, 0.9834, 0.6899], ["O", 0.2655, 0.5109, 0.8229], ["Sc", 0.0548, 0.5218, 0.8121], ["O", 0.1541, 0.3208, 0.9644], ["O", 0.6776, 0.8652, 0.9618], ["O", 0.7631, 0.5052, 0.8986], ["O", 0.9467, 0.861, 0.7852], ["O", 0.7376, 0.0718, 0.7935], ["Ta", 0.342, 0.95, 0.8062], ["O", 0.4357, 0.3983, 0.7222], ["O", 0.8156, 0.163, 0.6611], ["O", 0.9623, 0.46, 0.711], ["O", 0.8514, 0.1845, 0.9624], ["O", 0.9654, 0.9757, 0.6601], ["N", 0.1969, 0.8626, 0.7304], ["O", 0.5193, 0.1498, 0.8107], ["Ta", 0.2513, 0.5277, 0.8687], ["O", 0.9186, 0.3265, 0.8433], ["O", 0.5517, 0.076, 0.9068], ["O", 0.4063, 0.569, 0.7633], ["O", 0.8469, 0.3531, 0.79], ["O", 0.3254, 0.8029, 0.9096], ["Sc", 0.4758, 0.299, 0.8342], ["O", 0.0232, 0.1662, 0.9102], ["Sc", 0.2589, 0.3304, 0.7525], ["Sc", 0.961, 0.3304, 0.7534], ["Ta", 0.186, 0.6729, 0.9377], ["O", 0.9684, 0.9717, 0.9625], ["O", 0.4464, 0.6883, 0.8753], ["N", 0.8429, 0.6712, 0.6629], ["Sc", 0.6639, 0.1309, 0.6919], ["O", 0.7222, 0.5097, 0.7166], ["O", 0.1507, 0.7578, 0.8029], ["O", 0.3645, 0.3439, 0.798], ["Ta", 0.8265, 0.8211, 0.685], ["Ta", 0.6276, 0.9772, 0.7566], ["O", 0.2345, 0.025, 0.7871], ["O", 0.2902, 0.6445, 0.712], ["O", 0.7641, 0.1575, 0.7342], ["Ta", 0.4181, 0.1224, 0.928], ["O", 0.6374, 0.5756, 0.7859], ["Sc", 0.1162, 0.0701, 0.8783], ["Sc", 0.6733, 0.0385, 0.9375], ["O", 0.1898, 0.1297, 0.7335], ["N", 0.8134, 0.6674, 0.9581], ["Sc", 0.5983, 0.5879, 0.7419], ["O", 0.0792, 0.2639, 0.7802], ["Sc", 0.8858, 0.1538, 0.8727], ["Ta", 0.6519, 0.496, 0.9347], ["Ta", 0.0277, 0.3159, 0.9329], ["O", 0.3176, 0.644, 0.6583], ["Ta", 0.8263, 0.8361, 0.9338], ["Ta", 0.4869, 0.3218, 0.6876], ["Sc", 0.5233, 0.9151, 0.8768], ["O", 0.5146, 0.4995, 0.8454], ["Ta", 0.9711, 0.7708, 0.8213], ["N", 0.3393, 0.1713, 0.6638], ["Sc", 0.488, 0.7646, 0.6871], ["O", 0.4901, 0.3088, 0.9142], ["O", 0.4992, 0.0217, 0.9623], ["O", 0.0369, 0.6432, 0.9079], ["O", 0.1279, 0.3588, 0.721], ["O", 0.2574, 0.0205, 0.9033], ["O", 0.3314, 0.1499, 0.9636], ["N", 0.4341, 0.8943, 0.7765], ["O", 0.1856, 0.4942, 0.9148], ["O", 0.0252, 0.4942, 0.9621], ["O", 0.3651, 0.9021, 0.8481], ["Sc", 0.6337, 0.682, 0.867], ["O", 0.6682, 0.3524, 0.9615], ["O", 0.1676, 0.8096, 0.9632], ["O", 0.6904, 0.8482, 0.7625], ["O", 0.9744, 0.0763, 0.8413], ["O", 0.6714, 0.8388, 0.6584], ["O", 0.5803, 0.7588, 0.8224], ["O", 0.6549, 0.6633, 0.913], ["O", 0.158, 0.3571, 0.6603], ["O", 0.2812, 0.1763, 0.8478], ["O", 0.6378, 0.7225, 0.7067], ["O", 0.5034, 0.1707, 0.7084], ["O", 0.722, 0.9488, 0.9026], ["Sc", 0.1655, 0.2589, 0.8222], ["Ta", 0.8355, 0.505, 0.6859], ["N", 0.6784, 0.345, 0.6642], ["O", 0.0982, 0.8918, 0.8507], ["O", 0.006, 0.5108, 0.6584], ["O", 0.6914, 0.0634, 0.8499], ["O", 0.9308, 0.8632, 0.7206], ["Ta", 0.7283, 0.2242, 0.8212], ["Sc", 0.2535, 0.7209, 0.7518], ["Sc", 0.1851, 0.8064, 0.8789], ["O", 0.1618, 0.324, 0.8667], ["O", 0.5064, 0.4922, 0.9624], ["O", 0.178, 0.8429, 0.6601], ["O", 0.8143, 0.7783, 0.8394], ["N", 0.1156, 0.5862, 0.8611], ["Ta", 0.8912, 0.4616, 0.8773], ["O", 0.5034, 0.4813, 0.6602], ["O", 0.6874, 0.3353, 0.8506], ["O", 0.5406, 0.9273, 0.7156], ["Ta", 0.1051, 0.9496, 0.75], ["Ta", 0.1428, 0.4835, 0.6894], ["Ta", 0.4745, 0.5681, 0.8039], ["O", 0.4908, 0.9828, 0.6614], ["O", 0.3288, 0.6676, 0.964], ["O", 0.9502, 0.8841, 0.9017], ["O", 0.9049, 0.5788, 0.8314]]}, "definitions": "The barrier for holes is the channel's valence edge less the insulator's, and that for electrons is the insulator's conduction edge less the channel's. By our own rule, the glass's valence edge passes over one filled level for every 20 anions, which in oxides usually puts it 0.2 to 0.7 eV under the highest, and with nitrogen can put it further. Its conduction edge passes over up to as many empty levels that are spread over fewer than ten atoms.", "run_times": ["r²SCAN and HSE06 on the channel's crystal (8 atoms): 8 s on 16 vCPUs (Intel Xeon).", "melt, quench and vibrations of the glass with PET-MAD, 6 runs (99 atoms): 1,818 to 2,136 s each on 4 vCPUs (AMD EPYC).", "r²SCAN relaxation of the glass in the DFT code, 6 runs (99 atoms): 211 to 496 s each on 16 vCPUs (Intel Xeon).", "levels of the glass in the DFT code, once with HSE06 and twice with dielectric-dependent PBE0, 6 runs (99 atoms): 332 to 553 s each on 16 vCPUs (Intel Xeon).", "melt and quench of the insulator on the channel with PET-MAD, 10 runs (278 atoms): 973 to 2,416 s each on 16 vCPUs (AMD EPYC, Intel Xeon).", "r²SCAN relaxation of the stack in the DFT code, 10 runs (374 atoms): 226 to 627 s each on 16 vCPUs (Intel Xeon)."]}